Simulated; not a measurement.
{"formula": "MnAl2I8", "space_group": "C2/m", "property": "altermagnetism and spin splitting", "method": {"name": "r²SCAN+U+rVV10 (U = 1.7 eV on Mn)", "program": "dft", "known_error": "Its classing of a given order agreed with a second analysis for all 137 antiferromagnets in our tests, so it is as sure as the calculated order and structure."}, "notes": ["The values leave out spin–orbit coupling.", "The remaining notes are on the crystal's structure and ground state.", "In our tests on five chlorides and bromides, the gap in r²SCAN with a U was up to 1.5 eV too narrow.", "With spin–orbit coupling a gap in r²SCAN+U+rVV10 is usually too narrow, so it needn't be nearer the real one than the gap without.", "r²SCAN+U+rVV10 can choose the wrong magnetic order, or give one to a crystal that really has none."], "caution": "The crystal's structure or ground state is in some doubt; see the notes after the results.", "structure": {"cell": {"a": 14.511, "b": 8.704, "c": 6.842, "beta": 91.95}, "sites": [["Mn", "2a", 0, 0, 0], ["Al", "4i", 0.1741, 0, 0.6213], ["I", "4i", 0.1736, 0, 0.2477], ["I", "4i", 0.3393, 0, 0.7378], ["I", "8j", 0.084, 0.2301, 0.757]], "relaxed_in": "r²SCAN+U+rVV10 (U = 1.7 eV on Mn)", "starting_structure": "a calculated one from the Open Quantum Materials Database"}, "values": {"is_altermagnet": false, "largest_spin_moment_within_a_sphere_μB": 4.62}, "ground_state": {"method": "r²SCAN+U+rVV10", "program": "dft", "energy_above_hull_meV_per_atom": 0, "magnetic_order": "antiferromagnetic"}, "notes_on_the_results": {"notes": ["In the calculated order, spins are opposed in all of the Mn–Mn pairs at 6.84 Å and in all at 8.46 Å. The real crystal's pattern can be another.", "It isn't an altermagnet, since a translation takes one spin's atoms to the other's, which makes the two spins' bands the same at every k-point. None of the orders that were searched is one.", "The remaining notes are on the crystal's structure and ground state.", "The crystal's relaxation moved far from the starting structure.", "The ground state's band edges weren't searched for again with spin–orbit coupling, so its gap with that may be too wide."]}}